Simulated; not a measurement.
{"formula": "BaGa2Ge2O8", "space_group": "P2_1/c", "property": "relaxed structure and ground state", "method": {"name": "PBE", "program": "dft", "in_general": "The crystal is relaxed with density functional theory in a plane-wave PAW code, using PBE, a GGA functional, with spin. DFT starts from a learned potential's guess (PET-MAD or PET-OMat) where that lies near the starting structure, and from the starting structure too where the guess goes far. A few collinear magnetic orders are tried wherever a moment survives, and the relaxation keeps the starting symmetry unless such an order lowers it. All this is at 0 K, for perfectly ordered crystals, without zero-point energy, spin–orbit coupling, a Hubbard U or long-range dispersion forces."}, "values": {"volume_Å3_per_atom": 16.36, "density_g_per_cm3": 4.29, "formation_energy_eV_per_atom": -2.008, "band_gap_eV": 3.3, "least_direct_gap_eV": 3.3, "magnetic_order": "none"}, "structure": {"cell": {"a": 8.869, "b": 10.076, "c": 9.519, "beta": 90.37}, "sites": [["Ba", "4e", 0.2499, 0.0855, 0.1073], ["Ga", "4e", 0.0706, 0.6914, 0.0627], ["Ga", "4e", 0.4329, 0.0811, 0.7261], ["Ge", "4e", 0.0626, 0.0847, 0.7335], ["Ge", "4e", 0.439, 0.6961, 0.0662], ["O", "4e", 0.0095, 0.0751, 0.3045], ["O", "4e", 0.0591, 0.6339, 0.6272], ["O", "4e", 0.0632, 0.1948, 0.5896], ["O", "4e", 0.2449, 0.087, 0.8131], ["O", "4e", 0.2608, 0.6423, 0.0084], ["O", "4e", 0.4299, 0.1947, 0.5744], ["O", "4e", 0.4404, 0.6365, 0.6263], ["O", "4e", 0.4892, 0.0875, 0.3012]], "relaxed_in": "PBE", "starting_structure": "a measured one from the Crystallography Open Database", "before_relaxation": {"space_group": "P2_1/c", "cell": {"a": 8.77, "b": 9.903, "c": 9.349, "beta": 90.36}, "sites": [["Ba", "4e", 0.2498, 0.0882, 0.1088], ["Ga", "4e", 0.07, 0.6933, 0.0609], ["Ga", "4e", 0.433, 0.0795, 0.7306], ["Ge", "4e", 0.0633, 0.0821, 0.7352], ["Ge", "4e", 0.4376, 0.6963, 0.0633], ["O", "4e", 0.0068, 0.0789, 0.3026], ["O", "4e", 0.058, 0.6343, 0.6239], ["O", "4e", 0.0625, 0.1928, 0.589], ["O", "4e", 0.2442, 0.0867, 0.8146], ["O", "4e", 0.2581, 0.6471, 0.0056], ["O", "4e", 0.4311, 0.1907, 0.5769], ["O", "4e", 0.442, 0.6352, 0.6218], ["O", "4e", 0.4938, 0.0883, 0.301]]}}, "measured": ["Measured at an unlisted temperature: a = 8.770 Å, b = 9.903 Å, c = 9.349 Å and β = 90.36° (Calleri and Gazzoni, Acta Crystallographica B 32, 1196, 1976; COD 2106905). The relaxed volume is 4.8% larger. In the measured cell, the relaxed fractional coordinates put every atom within 0.06 Å of its measured place."], "notes_on_the_results": {"notes": ["Relaxed BaGa₂Ge₂O₈: space group P2_1/c, 52 atoms in the primitive cell, 16.36 Å³ per atom, 4.29 g/cm³", "Neighbours: Ba has 7 O at 2.75 to 2.85 Å [2 more O at 3.56 to 3.58 Å]. Ga1 and Ga2 have 4 O at 1.84 to 1.88 Å [GaO₄ tetrahedron, angles 99 to 118°]. Ge1 and Ge2 have 4 O at 1.76 to 1.79 Å [GeO₄ tetrahedron, angles 101 to 115°]. O1, O2, O3, O4, O6, O7 and O8 have 1 Ge at 1.76 to 1.79 Å, 1 Ga at 1.84 to 1.88 Å (Ge–O–Ga 122 to 128°) and 1 Ba at 2.75 to 2.85 Å. O5 has 1 Ge at 1.76 Å and 1 Ga at 1.84 Å (Ge–O–Ga 131°). The shortest Ga–Ge distance is 3.18 Å, Ba–Ge 3.60 Å and Ba–Ga 3.63 Å.", "Formation energy: −2.008 eV per atom, from bcc Ba (space group Im-3m), α-Ga (space group Cmce), Ge (space group Fd-3m) and O₂ molecules.", "Magnetism: no moments survive from a start with parallel spins.", "Band gap (PBE): 3.30 eV, direct, at Γ."]}, "run_times": {"this_calculation": ["The learned potential PET-MAD, first guess at the structure, which DFT may not use (52 atoms): 20 s on 4 vCPUs (AMD EPYC).", "PBE single point, 2 runs (52 atoms): 40 s (16 k-points, spin-polarised) and 53 s (54 k-points) on 16 vCPUs (Intel Xeon).", "PBE relaxation (52 atoms, 16 k-points, 5 steps): 35 s on 16 vCPUs (Intel Xeon).", "PBE single point with band energies, 3 runs (52 atoms, 16 k-points): from 21 s (bands at 10 k-points) to 41 s (bands at 20 k-points) on 16 vCPUs, summing to 98 s.", "Together these used 62 vCPU-minutes."]}}